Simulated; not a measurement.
{"material": "ScAg on SiGe(001)", "family": "metallic compounds on silicon and germanium", "design": {"semiconductor": "SiGe", "face": "(001)", "contact": "ScAg"}, "name": "ScAg on SiGe(001)", "semiconductor": "SiGe", "semiconductor_face": "(001)", "contact": "ScAg", "contact_structure": "relaxed from COD 1509537", "contact_space_group": "Pm-3m", "spin": "none, so any magnetic order is left out", "terminating_element": null, "segregated_element": null, "method": "Periodic cells of alternating semiconductor and contact, each with two interfaces and its own orientation of the contact, which takes the strain. The learned potential PET-MAD chose each cell's endings and arrangement. Our DFT code then relaxed all but the semiconductor's middle in r²SCAN (PAW, 480 eV). A barrier joins r²SCAN's Fermi level to the bulk's HSE06 band edges through the electrostatic potential in that middle, with spin–orbit coupling in the valence edge. It and the interface energy are means of the cell's two interfaces. The interface energy is against the bulk semiconductor and the strained contact, whose strain energy is the learned potential's, at the chemical potentials given, and against the pure element for any added atoms. A relaxation has settled once its forces are under 0.12 eV/Å and the next step promises under 0.03 eV, or once they are under 0.35 eV/Å and two steps have gained under 0.03 eV.", "check_against_measurements": {"summary": "This method failed its comparison with measurements on such contacts. Against published barriers of 12 compound contacts on Si and Ge, half of them sputtered nitrides and most with one reading, it was 0.30 eV off (root mean square). The difference between two contacts was 0.36 eV off, which is worse than the 0.26 eV of predicting none, and had the right sign in only 7 of 18 pairs that differ by 0.2 eV or more. Three of the nitrides, including the worst miss, had an amorphous layer at the interface, which the calculation lacks, but it fails without them too. SiGe and interface energies are unchecked. So these values are this method's, and aren't known to be a real contact's.", "properties": {}}, "notes": ["every interface is clean and at 0 K; the search lets the outer 3 to 4 Å of each crystal mix, which for a reactive metal can take up most or all of the contact, as that may be only 11 Å thick", "the search is short and can miss the lowest arrangement, and the barriers have no image lowering or band bending", "the k-mesh is shifted to leave out the zone's centre, so states at a band's very edge aren't sampled; a negative barrier means that the Fermi level lies in the band, and its size is rough", "VASP supplied the band edges' small steps from the k-mesh to the true extrema, and the spin–orbit shift", "SiGe is an ordered crystal, which stands for the alloy with equal parts"], "caution": "Some of these results are doubtful; see the notes after them.", "electron_barrier_eV": 0.33, "hole_barrier_eV": 0.7, "hse06_band_gap_eV": 1.03, "interface_energy_J_per_m2": -0.4, "values_are": "means over the cells", "cells_without_a_result": 0, "barrier_standard_error_eV": 0.14, "barrier_standard_error_is": "from the 0.14 eV by which such a contact's cells usually scatter", "chemical_potentials_against_the_elements_eV": {"Si": 0.01, "Ge": 0.01, "Sc": -0.29, "Ag": -0.29}, "cells": [{"contact_face": "(100)", "contact_strains_percent": [2.7, 2.7], "area_angstrom2": 61.5, "formula": "Ag20Ge42Sc26Si36", "electron_barrier_eV": 0.33, "hole_barrier_eV": 0.7, "interface_energy_J_per_m2": -0.4, "k_mesh": [4, 4, 1], "largest_force_eV_per_angstrom": 0.088, "relaxation_settled": true, "thickest_mixed_layer_angstrom": 3.2, "contact_atoms": 46, "contact_atoms_over_3.6_angstrom_from_the_semiconductors": 21, "structure_from_the_learned_potential": {"lattice_angstrom": [[7.841, 0.0, 0.0], [0.0, 7.841, 0.0], [2.376, 3.087, 41.758]], "species": ["Ag", "Ag", "Ag", "Ag", "Ag", "Ge", "Sc", "Sc", "Sc", "Ge", "Sc", "Ge", "Ge", "Sc", "Sc", "Sc", "Si", "Si", "Si", "Si", "Ge", "Ge", "Ge", "Ge", "Si", "Si", "Si", "Si", "Ge", "Ge", "Ge", "Ge", "Si", "Si", "Si", "Si", "Ge", "Ge", "Ge", "Ge", "Si", "Si", "Si", "Si", "Ge", "Ge", "Ge", "Ge", "Si", "Si", "Si", "Si", "Ge", "Ge", "Ge", "Ge", "Si", "Si", "Si", "Si", "Ge", "Ge", "Ge", "Ge", "Si", "Si", "Si", "Si", "Ge", "Ge", "Ge", "Ge", "Si", "Si", "Si", "Si", "Ge", "Ge", "Ge", "Ge", "Si", "Si", "Si", "Si", "Ge", "Ge", "Ge", "Sc", "Sc", "Sc", "Sc", "Ge", "Ge", "Ge", "Ag", "Ag", "Ag", "Ag", "Ag", "Sc", "Sc", "Sc", "Sc", "Sc", "Ag", "Ag", "Ag", "Ag", "Ag", "Sc", "Sc", "Sc", "Sc", "Sc", "Ag", "Ag", "Ag", "Ag", "Ag", "Sc", "Sc", "Sc", "Sc", "Sc"], "cartesian_positions_angstrom": [[6.106, 4.328, -17.126], [2.723, 2.998, -17.094], [7.246, 1.6, -17.021], [4.339, 0.11, -16.962], [1.149, 5.902, -16.456], [1.935, 0.598, -15.474], [4.696, 5.72, -15.257], [4.831, 2.418, -15.193], [0.032, 3.49, -14.885], [2.667, 4.127, -14.681], [7.21, 7.797, -14.595], [4.318, 0.127, -13.823], [5.944, 4.43, -13.227], [2.04, 1.895, -12.915], [2.007, 6.165, -12.982], [5.853, 1.85, -12.206], [3.818, 3.997, -12.172], [0.17, 3.944, -12.011], [0.019, 7.844, -11.972], [3.708, 0.048, -11.546], [0.051, 5.896, -10.487], [0.123, 1.963, -10.433], [3.862, 5.785, -10.419], [3.84, 2.133, -10.332], [5.892, 5.857, -9.132], [5.917, 1.97, -9.07], [1.941, 5.864, -9.0], [1.951, 2.003, -8.908], [5.886, 7.813, -7.702], [5.9, 3.937, -7.672], [1.964, 7.822, -7.612], [1.938, 3.961, -7.557], [3.942, 3.923, -6.245], [3.942, -0.001, -6.254], [-0.027, 3.926, -6.22], [-0.014, -0.002, -6.254], [3.921, 5.881, -4.852], [3.921, 1.96, -4.852], [0.0, 5.881, -4.852], [0.0, 1.96, -4.852], [5.881, 1.96, -3.465], [5.881, 5.881, -3.465], [1.96, 1.96, -3.465], [1.96, 5.881, -3.465], [5.881, 3.921, -2.079], [5.881, 0.0, -2.079], [1.96, 3.921, -2.079], [1.96, 0.0, -2.079], [0.0, 0.0, -0.693], [0.0, 3.921, -0.693], [3.921, 0.0, -0.693], [3.921, 3.921, -0.693], [0.0, 1.96, 0.693], [0.0, 5.881, 0.693], [3.921, 1.96, 0.693], [3.921, 5.881, 0.693], [1.96, 5.881, 2.079], [1.96, 1.96, 2.079], [5.881, 5.881, 2.079], [5.881, 1.96, 2.079], [1.96, 0.0, 3.465], [1.96, 3.921, 3.465], [5.881, 0.0, 3.465], [5.881, 3.921, 3.465], [3.921, 3.921, 4.852], [3.921, 0.0, 4.852], [7.841, 3.921, 4.852], [7.841, 0.0, 4.852], [3.923, 5.883, 6.296], [3.91, 1.954, 6.197], [7.844, 5.889, 6.237], [7.846, 1.953, 6.243], [1.989, 1.936, 7.614], [5.846, 1.943, 7.575], [5.93, 5.892, 7.677], [1.915, 5.895, 7.683], [1.901, 0.023, 9.072], [5.926, 0.042, 9.029], [5.962, 3.876, 8.972], [1.898, 3.887, 8.996], [7.8, 0.698, 10.449], [3.938, 3.964, 10.265], [3.938, 7.836, 10.397], [7.848, 3.115, 10.353], [7.757, 5.91, 11.383], [3.88, 2.026, 11.761], [3.918, 5.849, 11.896], [1.857, 7.676, 12.409], [5.857, 7.855, 12.699], [1.826, 3.972, 12.294], [5.986, 3.93, 12.219], [7.895, 1.877, 12.896], [-0.163, 5.609, 13.82], [3.512, 8.056, 14.648], [4.026, 2.727, 14.279], [2.055, 4.593, 15.17], [0.329, 0.007, 15.068], [6.786, 2.943, 15.087], [4.784, 5.576, 14.584], [-0.453, 5.38, 16.536], [4.452, 3.795, 16.821], [1.621, 2.064, 16.346], [5.598, 0.606, 16.399], [2.732, 6.77, 16.841], [1.923, 4.323, 18.212], [6.975, 2.842, 18.014], [3.54, 1.434, 18.468], [0.256, -0.027, 18.05], [5.175, 6.214, 18.359], [-0.316, 5.311, 19.824], [4.415, 3.799, 19.988], [1.182, 2.147, 19.961], [5.928, 0.668, 19.9], [2.709, 6.837, 19.948], [2.034, 4.396, 21.664], [6.701, 2.887, 21.7], [3.565, 1.456, 21.552], [0.374, -0.091, 21.636], [5.15, 6.147, 21.559], [-0.364, 5.323, 23.051], [4.266, 3.646, 23.418], [1.204, 2.122, 23.483], [5.888, 0.6, 23.306], [2.85, 6.92, 23.15]]}, "structure_relaxed_in_r2scan": {"lattice_angstrom": [[7.841, 0.0, 0.0], [0.0, 7.841, 0.0], [2.356, 3.078, 41.836]], "species": ["Ag", "Ag", "Ag", "Ag", "Ag", "Ge", "Sc", "Sc", "Sc", "Ge", "Sc", "Ge", "Ge", "Sc", "Sc", "Sc", "Si", "Si", "Si", "Si", "Ge", "Ge", "Ge", "Ge", "Si", "Si", "Si", "Si", "Ge", "Ge", "Ge", "Ge", "Si", "Si", "Si", "Si", "Ge", "Ge", "Ge", "Ge", "Si", "Si", "Si", "Si", "Ge", "Ge", "Ge", "Ge", "Si", "Si", "Si", "Si", "Ge", "Ge", "Ge", "Ge", "Si", "Si", "Si", "Si", "Ge", "Ge", "Ge", "Ge", "Si", "Si", "Si", "Si", "Ge", "Ge", "Ge", "Ge", "Si", "Si", "Si", "Si", "Ge", "Ge", "Ge", "Ge", "Si", "Si", "Si", "Si", "Ge", "Ge", "Ge", "Sc", "Sc", "Sc", "Sc", "Ge", "Ge", "Ge", "Ag", "Ag", "Ag", "Ag", "Ag", "Sc", "Sc", "Sc", "Sc", "Sc", "Ag", "Ag", "Ag", "Ag", "Ag", "Sc", "Sc", "Sc", "Sc", "Sc", "Ag", "Ag", "Ag", "Ag", "Ag", "Sc", "Sc", "Sc", "Sc", "Sc"], "cartesian_positions_angstrom": [[6.089, 4.343, -17.126], [2.748, 2.99, -17.142], [7.245, 1.609, -17.062], [4.386, 0.114, -17.053], [1.159, 5.902, -16.445], [2.004, 0.589, -15.45], [4.633, 5.744, -15.282], [4.833, 2.414, -15.204], [0.026, 3.452, -14.884], [2.648, 4.103, -14.702], [7.219, 7.841, -14.64], [4.269, 0.148, -13.828], [5.91, 4.437, -13.295], [2.007, 1.906, -12.887], [1.968, 6.184, -13.028], [5.856, 1.843, -12.241], [3.826, 4.01, -12.188], [0.117, 3.927, -12.034], [-0.004, 7.842, -11.995], [3.676, 0.048, -11.543], [0.04, 5.88, -10.518], [0.115, 1.958, -10.426], [3.881, 5.772, -10.427], [3.873, 2.135, -10.315], [5.909, 5.855, -9.115], [5.938, 1.961, -9.027], [1.938, 5.862, -9.024], [1.959, 2.008, -8.915], [5.895, 7.806, -7.686], [5.901, 3.938, -7.658], [1.968, 7.818, -7.627], [1.937, 3.97, -7.566], [3.936, 3.922, -6.246], [3.94, -0.002, -6.256], [-0.021, 3.924, -6.218], [-0.002, -0.003, -6.252], [3.921, 5.881, -4.852], [3.921, 1.96, -4.852], [0.0, 5.881, -4.852], [0.0, 1.96, -4.852], [5.881, 1.96, -3.465], [5.881, 5.881, -3.465], [1.96, 1.96, -3.465], [1.96, 5.881, -3.465], [5.881, 3.921, -2.079], [5.881, 0.0, -2.079], [1.96, 3.921, -2.079], [1.96, 0.0, -2.079], [0.0, 0.0, -0.693], [0.0, 3.921, -0.693], [3.921, 0.0, -0.693], [3.921, 3.921, -0.693], [0.0, 1.96, 0.693], [0.0, 5.881, 0.693], [3.921, 1.96, 0.693], [3.921, 5.881, 0.693], [1.96, 5.881, 2.079], [1.96, 1.96, 2.079], [5.881, 5.881, 2.079], [5.881, 1.96, 2.079], [1.96, 0.0, 3.465], [1.96, 3.921, 3.465], [5.881, 0.0, 3.465], [5.881, 3.921, 3.465], [3.921, 3.921, 4.852], [3.921, 0.0, 4.852], [7.841, 3.921, 4.852], [7.841, 0.0, 4.852], [3.925, 5.888, 6.289], [3.923, 1.953, 6.197], [7.845, 5.89, 6.226], [7.85, 1.954, 6.242], [2.002, 1.933, 7.599], [5.855, 1.948, 7.582], [5.933, 5.908, 7.659], [1.919, 5.903, 7.659], [1.903, 0.021, 9.062], [5.951, 0.043, 9.039], [5.957, 3.901, 8.958], [1.918, 3.897, 8.962], [7.828, 0.757, 10.447], [3.937, 3.942, 10.263], [3.946, 7.818, 10.368], [7.859, 3.144, 10.276], [7.78, 5.891, 11.411], [3.888, 1.997, 11.761], [3.933, 5.84, 11.932], [1.872, 7.682, 12.431], [5.884, 7.843, 12.694], [1.811, 3.943, 12.313], [6.015, 3.894, 12.206], [7.902, 1.849, 13.028], [-0.124, 5.559, 13.843], [3.562, 8.065, 14.659], [4.007, 2.747, 14.27], [2.037, 4.557, 15.173], [0.332, -0.016, 15.038], [6.712, 2.992, 15.103], [4.857, 5.554, 14.583], [-0.457, 5.386, 16.566], [4.424, 3.777, 16.832], [1.562, 2.054, 16.359], [5.625, 0.617, 16.413], [2.708, 6.748, 16.795], [1.895, 4.317, 18.206], [6.963, 2.832, 18.036], [3.526, 1.395, 18.478], [0.252, -0.013, 18.035], [5.145, 6.228, 18.358], [-0.343, 5.305, 19.846], [4.367, 3.77, 20.022], [1.176, 2.147, 19.986], [5.932, 0.662, 19.925], [2.689, 6.827, 19.961], [2.024, 4.417, 21.708], [6.691, 2.916, 21.72], [3.562, 1.412, 21.563], [0.403, -0.086, 21.704], [5.111, 6.149, 21.591], [-0.367, 5.354, 23.106], [4.248, 3.627, 23.504], [1.213, 2.119, 23.54], [5.898, 0.602, 23.354], [2.83, 6.94, 23.232]]}}], "notes_on_the_results": {"notes": ["the chemical potentials given are in the middle of the range that the two crystals allow; the search could add or remove atoms at those, as if from a reservoir, and the interface energy includes what that gained; had the two crystals been their only source, with pure elements left over, the same cells would give about −0.2 J/m², or less if those elements reacted in turn", "in its cell the two crystals have mixed, so the interface isn't abrupt: the barrier there is that of the mixed layer found, and not of the contact's own crystal and face, and the interface energy includes the heat of that reaction, as far as this thin cell and short search let it go"]}, "run_times": ["structure search with the learned potential PET-MAD (124 atoms): 556 s on 16 vCPUs (AMD EPYC).", "r²SCAN relaxation in our DFT code (124 atoms): 129 s on 16 vCPUs (Intel Xeon).", "r²SCAN single point in our DFT code (124 atoms): 1,038 s on 16 vCPUs (Intel Xeon)."]}